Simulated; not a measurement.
{"formula": "Ca5Ir", "space_group": "Pnma", "property": "relaxed structure and formation energy", "method": {"name": "r²SCAN", "program": "our DFT code", "known_error": "On alloys and other crystals with few anions or none in our tests, it missed measured formation enthalpies by 0.05 eV per atom and volumes by 1.5% on average. Its competing phases and elements may have used one too. Put on one zero, their energies agreed within 0.13 meV per atom in nine of ten, but about one magnetic run in fifty ended in another state."}, "notes": ["A learned potential took the relaxation's first steps, and DFT finished it. No distortion of lower symmetry was looked for, except any that an order of spins or orbitals brings, so the crystal may be unstable against one.", "The values with spin–orbit coupling rest on a further run, with no atom moved. All the others leave it out. In our tests on six compounds, our DFT code and VASP differed by 0.01 eV per atom on average in the coupling's effect on the formation energy.", "The hull is built from a list of measured and predicted phases of these elements, in the same method. Most of those were relaxed by a learned potential and then loosely by DFT, which in a few left the potential's cell as it was.", "In our tests the cohesive energies of 22 transition metals missed by 0.4 eV per atom on average, and a compound carries its elements' errors in proportion.", "The states at the Fermi level are averaged over about 0.1 eV.", "A label such as Ca1 counts that element's sites, in the structure's order.", "The formation energy is relative to fcc Ca and fcc Ir.", "Our list of phases has no other structure of this formula, so none was compared."], "values": {"formation_energy_eV_per_atom": -0.237, "energy_above_hull_meV_per_atom": 0, "cohesive_energy_eV_per_atom": 3.16, "band_gap_eV": 0.0, "states_at_fermi_level_per_eV_per_atom": 0.62, "unenhanced_sommerfeld_coefficient_mJ_per_K2_per_mol_of_atoms": 1.47, "density_g_per_cm3": 3.19, "volume_Å3_per_atom": 34.01, "magnetic_order": "none", "formation_energy_with_spin_orbit_eV_per_atom": -0.22, "band_gap_with_spin_orbit_eV": 0.0, "states_at_fermi_level_with_spin_orbit_per_eV_per_atom": 0.64, "dimensions_of_bonding": 3, "is_polar": false, "nearest_neighbours_Å": {"Ca–Ir": 2.83}, "neighbours": {"Ca1": "2 Ir at 2.83 and 2.88 Å (144° apart) and 6 Ca (2 at 3.59, 2 at 3.62 and 2 at 3.76 Å)", "Ca2": "2 Ir at 2.94 and 2.99 Å and 11 Ca at 3.27 to 4.05 Å", "Ca3": "1 Ir at 3.14 Å and 12 Ca at 3.59 to 4.11 Å", "Ir": "8 Ca at 2.83 to 3.14 Å"}, "lowest_mixture_of_other_formulas": [{"formula": "Ca4Ir", "space_group": "I4_1/amd", "share_of_atoms": 0.833, "formation_energy_eV_per_atom": -0.276, "structure_is_by_analogy": true}, {"formula": "Ca", "share_of_atoms": 0.167}], "energy_above_that_mixture_meV_per_atom": -7}, "structure": {"cell": {"a": 7.621, "b": 15.756, "c": 6.798}, "sites": [["Ca", "4c", 0.091, 0.25, 0.1561], ["Ca", "8d", 0.034, 0.6463, 0.3215], ["Ca", "8d", 0.1943, 0.5667, 0.8586], ["Ir", "4c", 0.2602, 0.25, 0.5341]], "relaxed_in": "r²SCAN", "before_relaxation": {"source": "a calculated one from the Materials Project", "space_group": "Pnma", "cell": {"a": 7.66, "b": 15.763, "c": 6.786}, "sites": [["Ca", "4c", 0.0924, 0.25, 0.1539], ["Ca", "8d", 0.0335, 0.646, 0.3226], ["Ca", "8d", 0.1933, 0.5669, 0.8585], ["Ir", "4c", 0.2613, 0.25, 0.5344]]}}, "notes_on_the_results": {"notes": ["The relaxed crystal is itself among the listed phases, one from the Materials Project, and the Materials Project or the COD lists a sample in its space group.", "No moments survive from a start with parallel spins."]}, "run_times": {"relaxation_and_ground_state": ["Our DFT code, r²SCAN single point (24 atoms, 18 k-points, spin-polarised): 92 s on 4 vCPUs (AMD EPYC).", "Our DFT code, r²SCAN single point, 3 runs (24 atoms): from 10 s (48 k-points, light settings) to 35 s (48 k-points, spin-polarised, light settings) on 16 vCPUs (AMD EPYC), summing to 65 s.", "Our DFT code, r²SCAN relaxation (24 atoms, 48 k-points, 4 steps): 21 s on 16 vCPUs (AMD EPYC).", "Our DFT code, r²SCAN single point with band energies (24 atoms, 60 k-points, bands at 86 k-points): 34 s on 16 vCPUs (AMD EPYC).", "Our DFT code, r²SCAN single point with density of states (24 atoms, 24 k-points, 192-point k-mesh for the density of states): 20 s on 16 vCPUs (AMD EPYC).", "Our DFT code, r²SCAN+SOC single point with density of states (24 atoms, 24 k-points, 192-point k-mesh for the density of states): 87 s on 16 vCPUs (AMD EPYC).", "Together these used 67 vCPU-minutes."]}}